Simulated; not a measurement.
{"formula": "BiIn2RuO8", "space_group": "Cmmm", "property": "magnetic ground state among collinear orders", "method": {"name": "r²SCAN", "program": "dft", "known_error": "On insulators without a U in our tests, it told rightly whether a magnet has a net moment or is an antiferromagnet in 124 of 135, missed measured ordered moments by 0.4 μB on average, and gave an order to 9 of 22 that really have none. Its competing phases and elements may have used one too. Put on one zero, their energies agreed within 0.13 meV per atom in nine of ten, but about one magnetic run in fifty ended in another state."}, "notes": ["The moments are spins alone, and a site's is that within a sphere whose radius is about 0.4 of its atom's shortest bond. That holds only a third to three quarters of a 4d or 5d ion's spin.", "A label such as O3 counts that element's sites, in the structure's order.", "The values with spin–orbit coupling rest on a further run, with no atom moved and the spins started along c. All the others leave it out.", "The magnetic orders were compared without spin–orbit coupling, which is strong on Ru, and can change which is lowest."], "caution": "Some of these results are doubtful; see the notes after them.", "values": {"magnetic_order": "antiferromagnetic", "kind_of_order_is_decided_in_this_method": true, "net_moment_μB_per_formula_unit": 0.0, "site_moments_μB": {"Ru": [0.55, -0.55], "O3": [0.04, -0.04]}, "with_spin_orbit": {"sizes_of_spin_moments_μB": {"Ru": 0.54}}, "without_it_on_the_same_k_points": {"sizes_of_spin_moments_μB": {"Ru": 0.55}}, "list_of_orders": [{"order": "the ground state's order (spins opposed in half of the Ru–Ru pairs at 4.81 Å and all at 6.53 Å)", "energy_meV_per_magnetic_atom": -17.8}, {"order": "spins opposed in all of the Ru–Ru pairs at 4.81 Å and all at 6.53 Å", "energy_meV_per_magnetic_atom": -16.7}, {"order": "spins opposed in half of the Ru–Ru pairs at 4.81 Å and none at 6.53 Å", "energy_meV_per_magnetic_atom": -10.7}, {"order": "spins opposed in all of the Ru–Ru pairs at 4.81 Å and none at 6.53 Å", "energy_meV_per_magnetic_atom": -10.1}, {"order": "parallel spins", "energy_meV_per_magnetic_atom": 0}]}, "structure": {"cell": {"a": 6.729, "b": 6.881, "c": 6.532}, "sites": [["Bi", "2a", 0, 0, 0], ["In", "4l", 0, 0.5, 0.2555], ["Ru", "2d", 0, 0, 0.5], ["O", "4g", 0.3076, 0, 0], ["O", "4h", 0.2799, 0, 0.5], ["O", "8n", 0, 0.1855, 0.2711]], "relaxed_in": "r²SCAN", "starting_structure": "a calculated one from the Alexandria database"}, "ground_state": {"method": "r²SCAN", "program": "dft", "energy_above_hull_meV_per_atom": 42}, "notes_on_the_results": {"notes": ["By their coarse meshes of k-points, the list's energies can be several meV off.", "Spins are opposed in half of the Ru–Ru pairs at 4.81 Å and in all at 6.53 Å. The spins form alternating (111) layers, 3.9 Å apart.", "This is the lowest state found from seven collinear starts. The list's distances and energies, per Ru, are from rougher runs with fewer k-points, on the structure relaxed from parallel spins. With the full k-points, and relaxed only where that promised a gain, this state lies 17.7 meV per Ru below parallel spins. Relaxing this order promised next to no gain, so its structure is the one to which the parallel start relaxed. The list leaves out further states, from −7.0 up.", "Without a U, the gap in r²SCAN of a compound with moments on an open d shell can be several times too narrow."]}}